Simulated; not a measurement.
{"formula": "KSnO(PO4)", "space_group": "Pna2_1", "property": "point defect", "of": {"defect": "Pr on K's site", "site": ["K", "4a", 0.1271, 0.7757, 0.2575]}, "method": {"name": "HSE06 supercell at one k-point, with the atoms held where r²SCAN left them after a search in PBEsol, and corrected for its size, with the 4f electrons of Pr held in the core, as many as Pr³⁺ has", "program": "VASP 6.6.1, with our DFT code for the band gap and the permittivities, and pydefect 0.10.1 for the correction", "known_error": "This sort of defect wasn't checked systematically, but donors' levels deeper than 0.1 eV were 0.3 eV from measured ones on average, and anion vacancies' 0.5 eV; any level at which the 4f shell of Pr gains or loses an electron is missing, and so is any charge that needs one."}, "notes": ["VASP then ran HSE06 on three of the defect's structures and on the perfect cell, with the atoms held. Those are the states that were stable in r²SCAN or might become so, and the hybrid hasn't tested any other charge. The valence-band top is the perfect cell's highest level, moved by r²SCAN's step from its k-point to the true top, and the gap of 5.2 eV is HSE06's by our DFT code. These values leave out spin–orbit coupling, which hardly changes the ground state's gap.", "Only the nearest neighbours are listed, so longer bonds may be left out.", "The remaining notes are on the crystal's structure and ground state.", "The gap in r²SCAN is typically 20 to 30% too narrow, by our tests."], "caution": "Some of these results are doubtful; see the notes after them.", "structure": {"cell": {"a": 13.192, "b": 6.553, "c": 10.789}, "sites": [["K", "4a", 0.1099, 0.1955, 0], ["K", "4a", 0.1271, 0.7757, 0.2575], ["Sn", "4a", 0.1271, 0.4978, 0.5536], ["Sn", "4a", 0.2482, 0.7548, 0.8029], ["P", "4a", 0.0009, 0.6575, 0.8035], ["P", "4a", 0.1762, 0.0012, 0.5508], ["O", "4a", 0.0133, 0.4884, 0.4151], ["O", "4a", 0.0135, 0.5212, 0.6868], ["O", "4a", 0.0923, 0.206, 0.2823], ["O", "4a", 0.0924, 0.7971, 0.8254], ["O", "4a", 0.1059, 0.8164, 0.529], ["O", "4a", 0.1073, 0.1859, 0.5739], ["O", "4a", 0.2282, 0.4847, 0.4168], ["O", "4a", 0.2357, 0.5352, 0.6781], ["O", "4a", 0.245, 0.0276, 0.4364], ["O", "4a", 0.2495, 0.9685, 0.6598]], "relaxed_in": "r²SCAN", "starting_structure": "a calculated one from the Materials Project"}, "values": {"host_band_gap_eV": 5.18, "stable_charges": [2, 0], "further_charges_may_be_stable": true, "transition_levels": [{"charges": "+2/0", "above_valence_band_eV": 3.71, "below_conduction_band_eV": 1.47}]}, "ground_state": {"method": "r²SCAN", "program": "our DFT code", "energy_above_hull_meV_per_atom": 0, "magnetic_order": "none"}, "notes_on_the_results": {"notes": ["Charges from +2 to 0 were calculated, in a supercell of 128 atoms whose images lie 12.6 Å apart. There, at one mean-value k-point, away from Γ, VASP relaxed 14 defect structures with PBEsol, and then, with r²SCAN, the best at each charge that the defect held. A relaxation stops, often at its first step in the second functional, once it is predicted to gain under 4 meV more in the first or 8 meV in the second, and that gain is counted. One that runs out of steps may have up to 50 meV left. The size correction (after Kumagai and Oba) uses a static permittivity of 6.8 to 8.5 by axis. Of two sites it is on the one that is lowest at a charge of +2, by 0.47 eV in PBEsol. Its other charges were started only there, and on another site its levels may differ.", "As the Fermi level rises through the gap, the defect's charge goes from +2 to 0. (+2/0) lies 3.71 eV above the valence-band top and 1.47 eV below the conduction-band bottom. It takes more than one electron at once (negative U), and there the charge +1 lies 0.38 eV higher. No negative state was found to be stable in the gap.", "Counting from the valence-band top, the study from r²SCAN's energies, in the same gap, has (+2/0) at 3.81 eV.", "At a charge of +2, it has 8 O at 2.39 to 2.87 Å, where K had 8 O at 2.63 to 2.98 Å, and lies 0.4 Å off the site. At a charge of 0, it has 7 O at 2.21 to 2.79 Å, where K had 8 O at 2.63 to 2.98 Å (of which 1 O is now 3.68 Å away), and lies 0.6 Å off the site, and one O atom has moved 1.1 Å towards the defect's site.", "At a charge of 0, HSE06 leaves a force of 0.7 eV/Å, net of any in the perfect cell, on an atom, so that state might gain up to some tenths of an eV by relaxing.", "The 4f electrons of Pr are held in the core, so any band edge, level or trapping that they would bring is left out. No run was made at a negative charge, since the search stops where PBEsol shows no level of the defect's own for more electrons, so such a state isn't ruled out.", "HSE06 often makes so wide a gap too narrow, by a few tenths of an eV or, in the widest, by over 2 eV, so levels may lie further from one edge or both than is given, and one just inside the true gap may be missed."]}, "run_times": {"this_property": ["Our DFT code, r²SCAN single point (64 atoms, 12 k-points): 13 s on 16 vCPUs (Intel Xeon).", "Our DFT code, HSE06 single point (64 atoms, 8 k-points): 2.7 min on 32 vCPUs (Intel Xeon).", "Our DFT code, r²SCAN single point with band energies (64 atoms, 45 k-points, bands at 4 k-points): 51 s on 16 vCPUs (Intel Xeon).", "Our DFT code, r²SCAN DFPT Γ-point phonons, permittivity and Born charges with their ground state (64 atoms, 12 k-points, further k-points of its own for the field's response): 6.8 min on 16 vCPUs (AMD EPYC).", "pydefect, finite-size charge corrections, 12 runs: 2 to 4 s each on 4 vCPUs, summing to 29 s.", "Its runs, timed or not, include those on the perfect crystal, and the semilocal search for the defect's structures."]}}